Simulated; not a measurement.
{"material": "amorphous Ga₀.₈Y₀.₂O₁.₅ on 4H-SiC", "family": "amorphous insulators on GaN and silicon carbide", "design": {"channel": "4H-SiC", "host": "Ga", "guest": "Y", "share": 0.2, "nitrogen": 0}, "what": "one periodic stack of amorphous Ga₀.₈Y₀.₂O₁.₅ and 4H-SiC(0001), with two interfaces", "formula": "Ga35Y9C120H24O78Si120", "method": "Quenched from the melt with the learned potential PET-MAD, and partly relaxed in r²SCAN with the channel's inner planes held. The barriers use this stack's line-up, HSE06 edges for the channel, and dielectric-dependent PBE0 edges for the vibrating glass. The channel is two mirrored halves, whose backs are capped with hydrogen and face each other across a gap.", "check_against_measurements": {"summary": "Barriers for holes were compared with 18 photoemission values from three groups, mostly of simple oxides on GaN. A change of insulator within one group's values was 0.63 eV off, against 1.03 eV for predicting no change, but among the metal oxides alone it was hardly better than predicting no change. Barriers for electrons failed the same check (1.6 eV off, no better than no change), and oxynitrides, the interface's own dipole and the other properties are unchecked.", "properties": {"barrier for holes": {"bar": "missed, with an error in a change of 0.63 eV, where 0.5 was allowed and predicting no change gives 1.03", "least_change_taken_as_resolved": "0.65 eV"}}, "failed": {"barrier for electrons": "an error in a change of 1.63 eV, against a bar of 0.50 and 1.60 for predicting no change"}}, "known_limit": "Against 12 measured cases on GaN and SiC, ten of this method's conduction edges were within about 0.8 eV, as often high as low. MgO's was about 3 eV too low, and that of an oxide of Al and Ti 1.5 eV too high. So a change in the barrier for electrons between insulators was no better than predicting none.", "caveats": ["By our own rule, a cell is partly crystallised if its cations' strongest Bragg peak is over half a perfect crystal's. Glassy ones have 0.15 to 0.4 of it, and some lie between.", "The hybrid's gaps of these glasses can miss those of real films by about 2 eV either way. Silica's is 9.9 eV against a measured 8.9 (Afanas'ev and Stesmans, 2000), and MgO's barriers on GaN are 2.3 eV for holes and 0.1 for electrons, against a measured 1.2 and 2.8 (Supardan and colleagues, 2019)."], "quench_ps": 13.8, "partly_crystallised": false, "strongest_bragg_peak_of_the_cations": 0.222, "barriers_ev": {"electrons": -0.323, "holes": 2.093}, "r2scan_gap_at_one_k_point_ev": 2.447, "largest_force_left_ev_angstrom": 0.052, "structure_from_learned_potential": {"lattice_angstrom": [[9.228, 5.328, 0.0], [-9.228, 5.328, 0.0], [0.0, 0.0, 45.284]], "sites_fractional": [["Si", 0.0052, 0.507, 0.6035], ["Si", 0.1651, 0.8362, 0.6068], ["Si", 0.0018, 0.0084, 0.6064], ["Si", 0.1712, 0.3407, 0.6036], ["Si", 0.3379, 0.674, 0.6043], ["Si", 0.3362, 0.1727, 0.6048], ["Si", 0.5034, 0.5036, 0.6037], ["Si", 0.6672, 0.838, 0.6069], ["Si", 0.5025, 0.0087, 0.6063], ["Si", 0.6695, 0.3368, 0.6036], ["Si", 0.8359, 0.6727, 0.6049], ["Si", 0.8366, 0.1745, 0.6053], ["C", 0.1706, 0.6729, 0.5909], ["C", 0.3329, 0.0033, 0.5922], ["C", 0.1688, 0.1718, 0.5915], ["C", 0.3377, 0.506, 0.5907], ["C", 0.5037, 0.8409, 0.5921], ["C", 0.5031, 0.3373, 0.5903], ["C", 0.669, 0.6722, 0.5916], ["C", 0.8336, 0.0046, 0.5924], ["C", 0.6699, 0.1713, 0.5908], ["C", 0.8364, 0.5055, 0.5911], ["C", 0.0007, 0.84, 0.592], ["C", 0.0035, 0.3388, 0.5906], ["Si", 0.1675, 0.6681, 0.5495], ["Si", 0.3329, 0.0001, 0.5502], ["Si", 0.1667, 0.1669, 0.5496], ["Si", 0.334, 0.5009, 0.5491], ["Si", 0.5009, 0.835, 0.55], ["Si", 0.5004, 0.3337, 0.5491], ["Si", 0.6672, 0.668, 0.5497], ["Si", 0.8329, 0.0003, 0.5502], ["Si", 0.6671, 0.167, 0.5495], ["Si", 0.8338, 0.501, 0.5493], ["Si", 0.0002, 0.8348, 0.55], ["Si", 0.0004, 0.334, 0.5492], ["C", 0.1667, 0.5, 0.5358], ["C", 0.3333, 0.8333, 0.5358], ["C", 0.1667, 1.0, 0.5358], ["C", 0.3333, 0.3333, 0.5358], ["C", 0.5, 0.6667, 0.5358], ["C", 0.5, 0.1667, 0.5358], ["C", 0.6667, 0.5, 0.5358], ["C", 0.8333, 0.8333, 0.5358], ["C", 0.6667, 1.0, 0.5358], ["C", 0.8333, 0.3333, 0.5358], ["C", 0.0, 0.6667, 0.5358], ["C", 0.0, 0.1667, 0.5358], ["Si", 0.1667, 0.5, 0.494], ["Si", 0.3333, 0.8333, 0.494], ["Si", 0.1667, 1.0, 0.494], ["Si", 0.3333, 0.3333, 0.494], ["Si", 0.5, 0.6667, 0.494], ["Si", 0.5, 0.1667, 0.494], ["Si", 0.6667, 0.5, 0.494], ["Si", 0.8333, 0.8333, 0.494], ["Si", 0.6667, 1.0, 0.494], ["Si", 0.8333, 0.3333, 0.494], ["Si", 0.0, 0.6667, 0.494], ["Si", 0.0, 0.1667, 0.494], ["C", 0.1667, 0.6667, 0.48], ["C", 0.3333, 0.0, 0.48], ["C", 0.1667, 0.1667, 0.48], ["C", 0.3333, 0.5, 0.48], ["C", 0.5, 0.8333, 0.48], ["C", 0.5, 0.3333, 0.48], ["C", 0.6667, 0.6667, 0.48], ["C", 0.8333, 0.0, 0.48], ["C", 0.6667, 0.1667, 0.48], ["C", 0.8333, 0.5, 0.48], ["C", 0.0, 0.8333, 0.48], ["C", 0.0, 0.3333, 0.48], ["Si", 0.1667, 0.6667, 0.4383], ["Si", 0.3333, 0.0, 0.4383], ["Si", 0.1667, 0.1667, 0.4383], ["Si", 0.3333, 0.5, 0.4383], ["Si", 0.5, 0.8333, 0.4383], ["Si", 0.5, 0.3333, 0.4383], ["Si", 0.6667, 0.6667, 0.4383], ["Si", 0.8333, 0.0, 0.4383], ["Si", 0.6667, 0.1667, 0.4383], ["Si", 0.8333, 0.5, 0.4383], ["Si", 0.0, 0.8333, 0.4383], ["Si", 0.0, 0.3333, 0.4383], ["C", 1.0, 0.5, 0.4246], ["C", 0.1667, 0.8333, 0.4246], ["C", 0.0, 0.0, 0.4246], ["C", 0.1667, 0.3333, 0.4246], ["C", 0.3333, 0.6667, 0.4246], ["C", 0.3333, 0.1667, 0.4246], ["C", 0.5, 0.5, 0.4246], ["C", 0.6667, 0.8333, 0.4246], ["C", 0.5, 1.0, 0.4246], ["C", 0.6667, 0.3333, 0.4246], ["C", 0.8333, 0.6667, 0.4246], ["C", 0.8333, 0.1667, 0.4246], ["Si", 1.0, 0.5, 0.3828], ["Si", 0.1667, 0.8333, 0.3828], ["Si", 0.0, 0.0, 0.3828], ["Si", 0.1667, 0.3333, 0.3828], ["Si", 0.3333, 0.6667, 0.3828], ["Si", 0.3333, 0.1667, 0.3828], ["Si", 0.5, 0.5, 0.3828], ["Si", 0.6667, 0.8333, 0.3828], ["Si", 0.5, 1.0, 0.3828], ["Si", 0.6667, 0.3333, 0.3828], ["Si", 0.8333, 0.6667, 0.3828], ["Si", 0.8333, 0.1667, 0.3828], ["C", 0.1667, 0.6667, 0.3688], ["C", 0.3333, 0.0, 0.3688], ["C", 0.1667, 0.1667, 0.3688], ["C", 0.3333, 0.5, 0.3688], ["C", 0.5, 0.8333, 0.3688], ["C", 0.5, 0.3333, 0.3688], ["C", 0.6667, 0.6667, 0.3688], ["C", 0.8333, 0.0, 0.3688], ["C", 0.6667, 0.1667, 0.3688], ["C", 0.8333, 0.5, 0.3688], ["C", 0.0, 0.8333, 0.3688], ["C", 0.0, 0.3333, 0.3688], ["H", 0.1667, 0.6667, 0.3452], ["H", 0.3333, 0.0, 0.3452], ["H", 0.1667, 0.1667, 0.3452], ["H", 0.3333, 0.5, 0.3452], ["H", 0.5, 0.8333, 0.3452], ["H", 0.5, 0.3333, 0.3452], ["H", 0.6667, 0.6667, 0.3452], ["H", 0.8333, 0.0, 0.3452], ["H", 0.6667, 0.1667, 0.3452], ["H", 0.8333, 0.5, 0.3452], ["H", 0.0, 0.8333, 0.3452], ["H", 0.0, 0.3333, 0.3452], ["Si", 0.9996, 0.5029, 0.9989], ["Si", 0.1725, 0.8357, 0.9996], ["Si", 0.9988, 0.0004, 0.0003], ["Si", 0.1625, 0.3288, 0.0001], ["Si", 0.3313, 0.6606, 0.9972], ["Si", 0.3325, 0.168, 1.0], ["Si", 0.5053, 0.4998, 0.9997], ["Si", 0.6685, 0.8336, 0.9984], ["Si", 0.5001, 0.0023, 0.9984], ["Si", 0.6683, 0.3325, 0.0003], ["Si", 0.8355, 0.6675, 0.0011], ["Si", 0.8299, 0.1639, 0.0019], ["C", 0.1695, 0.6672, 0.013], ["C", 0.335, 0.0021, 0.014], ["C", 0.1653, 0.1659, 0.0141], ["C", 0.3341, 0.4967, 0.0124], ["C", 0.4984, 0.8316, 0.0113], ["C", 0.5015, 0.3333, 0.0136], ["C", 0.6674, 0.667, 0.0139], ["C", 0.8326, 0.9987, 0.0146], ["C", 0.6651, 0.1657, 0.0142], ["C", 0.8331, 0.5, 0.0142], ["C", 0.0034, 0.8348, 0.0132], ["C", 0.9992, 0.334, 0.0135], ["Si", 0.1677, 0.667, 0.055], ["Si", 0.3337, 0.0002, 0.0554], ["Si", 0.1662, 0.1665, 0.0557], ["Si", 0.3336, 0.4996, 0.055], ["Si", 0.4993, 0.8329, 0.0543], ["Si", 0.5004, 0.3335, 0.0555], ["Si", 0.6665, 0.6667, 0.0555], ["Si", 0.8329, 0.9994, 0.0558], ["Si", 0.6659, 0.1662, 0.0557], ["Si", 0.8333, 0.4999, 0.0556], ["Si", 0.0009, 0.8337, 0.0554], ["Si", 0.0001, 0.3338, 0.0554], ["C", 0.1667, 0.5, 0.0694], ["C", 0.3333, 0.8333, 0.0694], ["C", 0.1667, 1.0, 0.0694], ["C", 0.3333, 0.3333, 0.0694], ["C", 0.5, 0.6667, 0.0694], ["C", 0.5, 0.1667, 0.0694], ["C", 0.6667, 0.5, 0.0694], ["C", 0.8333, 0.8333, 0.0694], ["C", 0.6667, 1.0, 0.0694], ["C", 0.8333, 0.3333, 0.0694], ["C", 0.0, 0.6667, 0.0694], ["C", 0.0, 0.1667, 0.0694], ["Si", 0.1667, 0.5, 0.1112], ["Si", 0.3333, 0.8333, 0.1112], ["Si", 0.1667, 1.0, 0.1112], ["Si", 0.3333, 0.3333, 0.1112], ["Si", 0.5, 0.6667, 0.1112], ["Si", 0.5, 0.1667, 0.1112], ["Si", 0.6667, 0.5, 0.1112], ["Si", 0.8333, 0.8333, 0.1112], ["Si", 0.6667, 1.0, 0.1112], ["Si", 0.8333, 0.3333, 0.1112], ["Si", 0.0, 0.6667, 0.1112], ["Si", 0.0, 0.1667, 0.1112], ["C", 0.1667, 0.6667, 0.1251], ["C", 0.3333, 0.0, 0.1251], ["C", 0.1667, 0.1667, 0.1251], ["C", 0.3333, 0.5, 0.1251], ["C", 0.5, 0.8333, 0.1251], ["C", 0.5, 0.3333, 0.1251], ["C", 0.6667, 0.6667, 0.1251], ["C", 0.8333, 0.0, 0.1251], ["C", 0.6667, 0.1667, 0.1251], ["C", 0.8333, 0.5, 0.1251], ["C", 0.0, 0.8333, 0.1251], ["C", 0.0, 0.3333, 0.1251], ["Si", 0.1667, 0.6667, 0.1668], ["Si", 0.3333, 0.0, 0.1668], ["Si", 0.1667, 0.1667, 0.1668], ["Si", 0.3333, 0.5, 0.1668], ["Si", 0.5, 0.8333, 0.1668], ["Si", 0.5, 0.3333, 0.1668], ["Si", 0.6667, 0.6667, 0.1668], ["Si", 0.8333, 0.0, 0.1668], ["Si", 0.6667, 0.1667, 0.1668], ["Si", 0.8333, 0.5, 0.1668], ["Si", 0.0, 0.8333, 0.1668], ["Si", 0.0, 0.3333, 0.1668], ["C", 1.0, 0.5, 0.1806], ["C", 0.1667, 0.8333, 0.1806], ["C", 0.0, 0.0, 0.1806], ["C", 0.1667, 0.3333, 0.1806], ["C", 0.3333, 0.6667, 0.1806], ["C", 0.3333, 0.1667, 0.1806], ["C", 0.5, 0.5, 0.1806], ["C", 0.6667, 0.8333, 0.1806], ["C", 0.5, 1.0, 0.1806], ["C", 0.6667, 0.3333, 0.1806], ["C", 0.8333, 0.6667, 0.1806], ["C", 0.8333, 0.1667, 0.1806], ["Si", 1.0, 0.5, 0.2224], ["Si", 0.1667, 0.8333, 0.2224], ["Si", 0.0, 0.0, 0.2224], ["Si", 0.1667, 0.3333, 0.2224], ["Si", 0.3333, 0.6667, 0.2224], ["Si", 0.3333, 0.1667, 0.2224], ["Si", 0.5, 0.5, 0.2224], ["Si", 0.6667, 0.8333, 0.2224], ["Si", 0.5, 1.0, 0.2224], ["Si", 0.6667, 0.3333, 0.2224], ["Si", 0.8333, 0.6667, 0.2224], ["Si", 0.8333, 0.1667, 0.2224], ["C", 0.1667, 0.6667, 0.2363], ["C", 0.3333, 0.0, 0.2363], ["C", 0.1667, 0.1667, 0.2363], ["C", 0.3333, 0.5, 0.2363], ["C", 0.5, 0.8333, 0.2363], ["C", 0.5, 0.3333, 0.2363], ["C", 0.6667, 0.6667, 0.2363], ["C", 0.8333, 0.0, 0.2363], ["C", 0.6667, 0.1667, 0.2363], ["C", 0.8333, 0.5, 0.2363], ["C", 0.0, 0.8333, 0.2363], ["C", 0.0, 0.3333, 0.2363], ["H", 0.1667, 0.6667, 0.26], ["H", 0.3333, 0.0, 0.26], ["H", 0.1667, 0.1667, 0.26], ["H", 0.3333, 0.5, 0.26], ["H", 0.5, 0.8333, 0.26], ["H", 0.5, 0.3333, 0.26], ["H", 0.6667, 0.6667, 0.26], ["H", 0.8333, 0.0, 0.26], ["H", 0.6667, 0.1667, 0.26], ["H", 0.8333, 0.5, 0.26], ["H", 0.0, 0.8333, 0.26], ["H", 0.0, 0.3333, 0.26], ["O", 0.8085, 0.8424, 0.7354], ["O", 0.0112, 0.5125, 0.6401], ["Ga", 0.2759, 0.6405, 0.8705], ["O", 0.0233, 0.6691, 0.7907], ["O", 0.8309, 0.4936, 0.6835], ["Y", 0.2613, 0.8136, 0.7981], ["Ga", 0.9701, 0.4868, 0.7766], ["O", 0.9371, 0.3071, 0.9227], ["O", 0.166, 0.0149, 0.7322], ["O", 0.6861, 0.202, 0.695], ["Ga", 0.9771, 0.1682, 0.9427], ["O", 0.5198, 0.3482, 0.6854], ["O", 0.3399, 0.6842, 0.7786], ["O", 0.2142, 0.715, 0.8402], ["Ga", 0.033, 0.1993, 0.6667], ["Ga", 0.3968, 0.4183, 0.8738], ["Ga", 0.9491, 0.2316, 0.8238], ["Ga", 0.8348, 0.3289, 0.667], ["O", 0.821, 0.1574, 0.9656], ["O", 0.999, 0.026, 0.6425], ["O", 0.3427, 0.6711, 0.6406], ["O", 0.3689, 0.042, 0.9059], ["O", 0.4815, 0.5969, 0.7431], ["O", 0.4642, 0.0373, 0.8542], ["O", 0.0646, 0.5041, 0.7428], ["O", 0.336, 0.7698, 0.9008], ["Ga", 0.7416, 0.4875, 0.8766], ["O", 0.01, 0.7993, 0.6958], ["Ga", 0.7398, 0.2418, 0.9375], ["O", 0.8662, 0.8916, 0.8554], ["O", 0.3456, 0.5331, 0.6852], ["O", 0.8018, 0.3333, 0.7597], ["Y", 0.8598, 0.8806, 0.6806], ["O", 0.6408, 0.7985, 0.7968], ["Ga", 0.5531, 0.0136, 0.7083], ["O", 0.8338, 0.6675, 0.6418], ["Y", 0.9833, 0.7871, 0.7514], ["O", 0.6735, 0.3367, 0.9637], ["O", 0.6622, 0.8294, 0.6435], ["Y", 0.954, 0.2627, 0.7307], ["O", 0.1797, 0.3513, 0.6402], ["Ga", 0.2098, 0.8706, 0.7018], ["O", 0.761, 0.5711, 0.7421], ["Ga", 0.7914, 0.9184, 0.7723], ["Ga", 0.633, 0.1846, 0.8377], ["Ga", 0.7935, 0.0096, 0.8828], ["O", 0.7479, 0.1277, 0.8158], ["O", 0.3829, 0.5698, 0.8552], ["O", 0.5772, 0.2328, 0.8027], ["O", 0.4109, 0.2555, 0.7483], ["Ga", 0.0187, 0.577, 0.8399], ["O", 0.1567, 0.3189, 0.9628], ["O", 0.8532, 0.1954, 0.6413], ["Y", 0.2899, 0.632, 0.7308], ["Ga", 0.36, 0.368, 0.6676], ["O", 0.8365, 0.6753, 0.9648], ["O", 0.1333, 0.9479, 0.851], ["O", 0.3158, 0.6285, 0.9607], ["Ga", 0.4859, 0.1673, 0.6632], ["O", 0.6732, 0.104, 0.9059], ["O", 0.7368, 0.6886, 0.9134], ["O", 0.8924, 0.6359, 0.8541], ["O", 0.5095, 0.0302, 0.6417], ["Ga", 0.2315, 0.2122, 0.7282], ["Y", 0.1229, 0.6668, 0.9295], ["Ga", 0.0187, 0.9902, 0.8252], ["Ga", 0.314, 0.0702, 0.8687], ["O", 0.6532, 0.6579, 0.6873], ["O", 0.4996, 0.0214, 0.9624], ["O", 0.792, 0.0799, 0.76], ["O", 0.5935, 0.5099, 0.8652], ["O", 0.5087, 0.5015, 0.6404], ["O", 0.9923, 0.4221, 0.8144], ["Y", 0.6218, 0.7099, 0.8433], ["Ga", 0.5049, 0.7119, 0.6698], ["O", 0.6702, 0.3361, 0.6403], ["O", 0.535, 0.078, 0.7473], ["O", 0.0675, 0.5188, 0.8778], ["O", 0.9084, 0.0862, 0.6963], ["O", 0.6801, 0.8339, 0.963], ["Y", 0.6398, 0.3457, 0.7292], ["Ga", 0.3349, 0.4741, 0.9452], ["O", 0.0198, 0.3653, 0.6839], ["O", 0.2068, 0.2273, 0.6878], ["O", 0.1724, 0.6772, 0.6885], ["O", 0.9409, 0.8988, 0.7895], ["Ga", 0.3388, 0.0457, 0.752], ["O", 0.1941, 0.8473, 0.963], ["Ga", 0.4949, 0.9554, 0.8914], ["O", 0.2825, 0.0259, 0.7912], ["Ga", 0.9714, 0.8147, 0.876], ["O", 0.9888, 0.0054, 0.9639], ["O", 0.3909, 0.0315, 0.6947], ["O", 0.3515, 0.247, 0.8537], ["Ga", 0.3409, 0.0247, 0.9458], ["O", 0.8991, 0.0123, 0.9148], ["O", 0.7493, 0.4299, 0.914], ["Ga", 0.0026, 0.6639, 0.6667], ["Ga", 0.677, 0.5113, 0.665], ["O", 0.771, 0.3402, 0.8599], ["O", 0.309, 0.4109, 0.9081], ["O", 0.3265, 0.1673, 0.964], ["Ga", 0.8284, 0.8414, 0.9403], ["O", 0.6094, 0.8826, 0.8704], ["O", 0.9225, 0.1869, 0.864], ["O", 0.1434, 0.82, 0.6421], ["O", 0.9986, 0.517, 0.9638], ["Ga", 0.9146, 0.3313, 0.8844], ["Ga", 0.182, 0.5306, 0.6653], ["Ga", 0.4762, 0.6303, 0.7829], ["O", 0.5094, 0.8293, 0.7016], ["Ga", 0.6578, 0.6549, 0.7288], ["O", 0.0423, 0.791, 0.9091], ["Ga", 0.6817, 0.1555, 0.7785], ["Ga", 0.6972, 0.5334, 0.9397], ["O", 0.1602, 0.3107, 0.7461], ["Y", 0.386, 0.2703, 0.8027], ["O", 0.5104, 0.4971, 0.9621], ["O", 0.4879, 0.5015, 0.8064], ["O", 0.0818, 0.1783, 0.8146], ["O", 0.35, 0.1931, 0.6408], ["O", 0.2441, 0.8319, 0.7418]]}, "structure_after_r2scan": {"lattice_angstrom": [[9.228, 5.328, 0.0], [-9.228, 5.328, 0.0], [0.0, 0.0, 45.284]], "sites_fractional": [["Si", 0.0024, 0.5023, 0.6039], ["Si", 0.1621, 0.8316, 0.6073], ["Si", 0.9989, 0.004, 0.6065], ["Si", 0.1682, 0.3363, 0.604], ["Si", 0.3345, 0.6695, 0.6049], ["Si", 0.3333, 0.1689, 0.6053], ["Si", 0.5002, 0.4998, 0.604], ["Si", 0.6645, 0.8334, 0.6069], ["Si", 0.5, 0.0044, 0.6064], ["Si", 0.6667, 0.3333, 0.6037], ["Si", 0.8328, 0.6681, 0.6052], ["Si", 0.8339, 0.1702, 0.6054], ["C", 0.1678, 0.6689, 0.5913], ["C", 0.3303, 0.9997, 0.5926], ["C", 0.1664, 0.1682, 0.5918], ["C", 0.3346, 0.5021, 0.591], ["C", 0.5008, 0.8366, 0.5924], ["C", 0.5002, 0.3339, 0.5906], ["C", 0.6664, 0.6681, 0.5918], ["C", 0.8313, 0.0009, 0.5926], ["C", 0.6677, 0.1681, 0.591], ["C", 0.8343, 0.5019, 0.5914], ["C", 0.9983, 0.8362, 0.5924], ["C", 0.0011, 0.3351, 0.5909], ["Si", 0.1671, 0.6674, 0.5497], ["Si", 0.3323, 0.9994, 0.5504], ["Si", 0.1664, 0.1664, 0.5498], ["Si", 0.3335, 0.5003, 0.5493], ["Si", 0.5004, 0.8342, 0.5502], ["Si", 0.4999, 0.3331, 0.5492], ["Si", 0.6668, 0.6672, 0.5498], ["Si", 0.8324, 0.9997, 0.5502], ["Si", 0.6668, 0.1665, 0.5496], ["Si", 0.8336, 0.5004, 0.5495], ["Si", 0.9997, 0.8341, 0.5502], ["Si", 0.0001, 0.3335, 0.5493], ["C", 0.1667, 0.5, 0.5358], ["C", 0.3333, 0.8333, 0.5358], ["C", 0.1667, 1.0, 0.5358], ["C", 0.3333, 0.3333, 0.5358], ["C", 0.5, 0.6667, 0.5358], ["C", 0.5, 0.1667, 0.5358], ["C", 0.6667, 0.5, 0.5358], ["C", 0.8333, 0.8333, 0.5358], ["C", 0.6667, 1.0, 0.5358], ["C", 0.8333, 0.3333, 0.5358], ["C", 0.0, 0.6667, 0.5358], ["C", 0.0, 0.1667, 0.5358], ["Si", 0.1667, 0.5, 0.494], ["Si", 0.3333, 0.8333, 0.494], ["Si", 0.1667, 1.0, 0.494], ["Si", 0.3333, 0.3333, 0.494], ["Si", 0.5, 0.6667, 0.494], ["Si", 0.5, 0.1667, 0.494], ["Si", 0.6667, 0.5, 0.494], ["Si", 0.8333, 0.8333, 0.494], ["Si", 0.6667, 1.0, 0.494], ["Si", 0.8333, 0.3333, 0.494], ["Si", 0.0, 0.6667, 0.494], ["Si", 0.0, 0.1667, 0.494], ["C", 0.1667, 0.6667, 0.48], ["C", 0.3333, 0.0, 0.48], ["C", 0.1667, 0.1667, 0.48], ["C", 0.3333, 0.5, 0.48], ["C", 0.5, 0.8333, 0.48], ["C", 0.5, 0.3333, 0.48], ["C", 0.6667, 0.6667, 0.48], ["C", 0.8333, 0.0, 0.48], ["C", 0.6667, 0.1667, 0.48], ["C", 0.8333, 0.5, 0.48], ["C", 0.0, 0.8333, 0.48], ["C", 0.0, 0.3333, 0.48], ["Si", 0.1667, 0.6667, 0.4383], ["Si", 0.3333, 0.0, 0.4383], ["Si", 0.1667, 0.1667, 0.4383], ["Si", 0.3333, 0.5, 0.4383], ["Si", 0.5, 0.8333, 0.4383], ["Si", 0.5, 0.3333, 0.4383], ["Si", 0.6667, 0.6667, 0.4383], ["Si", 0.8333, 0.0, 0.4383], ["Si", 0.6667, 0.1667, 0.4383], ["Si", 0.8333, 0.5, 0.4383], ["Si", 0.0, 0.8333, 0.4383], ["Si", 0.0, 0.3333, 0.4383], ["C", 1.0, 0.5, 0.4246], ["C", 0.1667, 0.8333, 0.4246], ["C", 0.0, 0.0, 0.4246], ["C", 0.1667, 0.3333, 0.4246], ["C", 0.3333, 0.6667, 0.4246], ["C", 0.3333, 0.1667, 0.4246], ["C", 0.5, 0.5, 0.4246], ["C", 0.6667, 0.8333, 0.4246], ["C", 0.5, 1.0, 0.4246], ["C", 0.6667, 0.3333, 0.4246], ["C", 0.8333, 0.6667, 0.4246], ["C", 0.8333, 0.1667, 0.4246], ["Si", 1.0, 0.5, 0.3828], ["Si", 0.1667, 0.8333, 0.3828], ["Si", 0.0, 0.0, 0.3828], ["Si", 0.1667, 0.3333, 0.3828], ["Si", 0.3333, 0.6667, 0.3828], ["Si", 0.3333, 0.1667, 0.3828], ["Si", 0.5, 0.5, 0.3828], ["Si", 0.6667, 0.8333, 0.3828], ["Si", 0.5, 1.0, 0.3828], ["Si", 0.6667, 0.3333, 0.3828], ["Si", 0.8333, 0.6667, 0.3828], ["Si", 0.8333, 0.1667, 0.3828], ["C", 0.1667, 0.6667, 0.3688], ["C", 0.3333, 0.0, 0.3688], ["C", 0.1667, 0.1667, 0.3688], ["C", 0.3333, 0.5, 0.3688], ["C", 0.5, 0.8333, 0.3688], ["C", 0.5, 0.3333, 0.3688], ["C", 0.6667, 0.6667, 0.3688], ["C", 0.8333, 0.0, 0.3688], ["C", 0.6667, 0.1667, 0.3688], ["C", 0.8333, 0.5, 0.3688], ["C", 0.0, 0.8333, 0.3688], ["C", 0.0, 0.3333, 0.3688], ["H", 0.1667, 0.6667, 0.3452], ["H", 0.3333, 0.0, 0.3452], ["H", 0.1667, 0.1667, 0.3452], ["H", 0.3333, 0.5, 0.3452], ["H", 0.5, 0.8333, 0.3452], ["H", 0.5, 0.3333, 0.3452], ["H", 0.6667, 0.6667, 0.3452], ["H", 0.8333, 0.0, 0.3452], ["H", 0.6667, 0.1667, 0.3452], ["H", 0.8333, 0.5, 0.3452], ["H", 0.0, 0.8333, 0.3452], ["H", 0.0, 0.3333, 0.3452], ["Si", 0.9986, 0.5007, 0.9993], ["Si", 0.1719, 0.8332, 0.9999], ["Si", 0.9985, 0.9987, 0.0005], ["Si", 0.1608, 0.3268, 0.0002], ["Si", 0.3302, 0.6588, 0.9973], ["Si", 0.3316, 0.1663, 0.9999], ["Si", 0.5039, 0.4979, 0.9991], ["Si", 0.6681, 0.8316, 0.9986], ["Si", 0.5007, 0.0024, 0.999], ["Si", 0.6681, 0.3312, 0.0001], ["Si", 0.8332, 0.6647, 0.0007], ["Si", 0.8294, 0.1604, 0.0031], ["C", 0.1688, 0.6653, 0.0133], ["C", 0.3345, 0.0007, 0.0139], ["C", 0.165, 0.1646, 0.0141], ["C", 0.3332, 0.4949, 0.0122], ["C", 0.498, 0.8309, 0.011], ["C", 0.5008, 0.332, 0.0132], ["C", 0.666, 0.6647, 0.0138], ["C", 0.8323, 0.9957, 0.0152], ["C", 0.665, 0.1647, 0.0146], ["C", 0.8322, 0.4986, 0.0141], ["C", 0.0022, 0.8322, 0.0129], ["C", 0.998, 0.3319, 0.0137], ["Si", 0.1675, 0.6667, 0.0551], ["Si", 0.3337, 0.0, 0.0554], ["Si", 0.1662, 0.1662, 0.0556], ["Si", 0.3335, 0.4991, 0.0549], ["Si", 0.4992, 0.8328, 0.0543], ["Si", 0.5003, 0.3334, 0.0553], ["Si", 0.6662, 0.666, 0.0554], ["Si", 0.8329, 0.9986, 0.0561], ["Si", 0.6658, 0.1662, 0.0559], ["Si", 0.8329, 0.4997, 0.0555], ["Si", 0.0005, 0.8331, 0.0552], ["Si", 1.0, 0.3335, 0.0555], ["C", 0.1667, 0.5, 0.0694], ["C", 0.3333, 0.8333, 0.0694], ["C", 0.1667, 1.0, 0.0694], ["C", 0.3333, 0.3333, 0.0694], ["C", 0.5, 0.6667, 0.0694], ["C", 0.5, 0.1667, 0.0694], ["C", 0.6667, 0.5, 0.0694], ["C", 0.8333, 0.8333, 0.0694], ["C", 0.6667, 1.0, 0.0694], ["C", 0.8333, 0.3333, 0.0694], ["C", 0.0, 0.6667, 0.0694], ["C", 0.0, 0.1667, 0.0694], ["Si", 0.1667, 0.5, 0.1112], ["Si", 0.3333, 0.8333, 0.1112], ["Si", 0.1667, 1.0, 0.1112], ["Si", 0.3333, 0.3333, 0.1112], ["Si", 0.5, 0.6667, 0.1112], ["Si", 0.5, 0.1667, 0.1112], ["Si", 0.6667, 0.5, 0.1112], ["Si", 0.8333, 0.8333, 0.1112], ["Si", 0.6667, 1.0, 0.1112], ["Si", 0.8333, 0.3333, 0.1112], ["Si", 0.0, 0.6667, 0.1112], ["Si", 0.0, 0.1667, 0.1112], ["C", 0.1667, 0.6667, 0.1251], ["C", 0.3333, 0.0, 0.1251], ["C", 0.1667, 0.1667, 0.1251], ["C", 0.3333, 0.5, 0.1251], ["C", 0.5, 0.8333, 0.1251], ["C", 0.5, 0.3333, 0.1251], ["C", 0.6667, 0.6667, 0.1251], ["C", 0.8333, 0.0, 0.1251], ["C", 0.6667, 0.1667, 0.1251], ["C", 0.8333, 0.5, 0.1251], ["C", 0.0, 0.8333, 0.1251], ["C", 0.0, 0.3333, 0.1251], ["Si", 0.1667, 0.6667, 0.1668], ["Si", 0.3333, 0.0, 0.1668], ["Si", 0.1667, 0.1667, 0.1668], ["Si", 0.3333, 0.5, 0.1668], ["Si", 0.5, 0.8333, 0.1668], ["Si", 0.5, 0.3333, 0.1668], ["Si", 0.6667, 0.6667, 0.1668], ["Si", 0.8333, 0.0, 0.1668], ["Si", 0.6667, 0.1667, 0.1668], ["Si", 0.8333, 0.5, 0.1668], ["Si", 0.0, 0.8333, 0.1668], ["Si", 0.0, 0.3333, 0.1668], ["C", 1.0, 0.5, 0.1806], ["C", 0.1667, 0.8333, 0.1806], ["C", 0.0, 0.0, 0.1806], ["C", 0.1667, 0.3333, 0.1806], ["C", 0.3333, 0.6667, 0.1806], ["C", 0.3333, 0.1667, 0.1806], ["C", 0.5, 0.5, 0.1806], ["C", 0.6667, 0.8333, 0.1806], ["C", 0.5, 1.0, 0.1806], ["C", 0.6667, 0.3333, 0.1806], ["C", 0.8333, 0.6667, 0.1806], ["C", 0.8333, 0.1667, 0.1806], ["Si", 1.0, 0.5, 0.2224], ["Si", 0.1667, 0.8333, 0.2224], ["Si", 0.0, 0.0, 0.2224], ["Si", 0.1667, 0.3333, 0.2224], ["Si", 0.3333, 0.6667, 0.2224], ["Si", 0.3333, 0.1667, 0.2224], ["Si", 0.5, 0.5, 0.2224], ["Si", 0.6667, 0.8333, 0.2224], ["Si", 0.5, 1.0, 0.2224], ["Si", 0.6667, 0.3333, 0.2224], ["Si", 0.8333, 0.6667, 0.2224], ["Si", 0.8333, 0.1667, 0.2224], ["C", 0.1667, 0.6667, 0.2363], ["C", 0.3333, 0.0, 0.2363], ["C", 0.1667, 0.1667, 0.2363], ["C", 0.3333, 0.5, 0.2363], ["C", 0.5, 0.8333, 0.2363], ["C", 0.5, 0.3333, 0.2363], ["C", 0.6667, 0.6667, 0.2363], ["C", 0.8333, 0.0, 0.2363], ["C", 0.6667, 0.1667, 0.2363], ["C", 0.8333, 0.5, 0.2363], ["C", 0.0, 0.8333, 0.2363], ["C", 0.0, 0.3333, 0.2363], ["H", 0.1667, 0.6667, 0.26], ["H", 0.3333, 0.0, 0.26], ["H", 0.1667, 0.1667, 0.26], ["H", 0.3333, 0.5, 0.26], ["H", 0.5, 0.8333, 0.26], ["H", 0.5, 0.3333, 0.26], ["H", 0.6667, 0.6667, 0.26], ["H", 0.8333, 0.0, 0.26], ["H", 0.6667, 0.1667, 0.26], ["H", 0.8333, 0.5, 0.26], ["H", 0.0, 0.8333, 0.26], ["H", 0.0, 0.3333, 0.26], ["O", 0.7971, 0.8238, 0.7369], ["O", 0.0065, 0.5027, 0.6408], ["Ga", 0.2449, 0.618, 0.8708], ["O", 0.0141, 0.6466, 0.7877], ["O", 0.824, 0.4823, 0.6842], ["Y", 0.2489, 0.8003, 0.7989], ["Ga", 0.9723, 0.4648, 0.7762], ["O", 0.9056, 0.2892, 0.9244], ["O", 0.1625, 0.9894, 0.7297], ["O", 0.6686, 0.189, 0.6923], ["Ga", 0.9716, 0.168, 0.9427], ["O", 0.5112, 0.3385, 0.6859], ["O", 0.3507, 0.6948, 0.7791], ["O", 0.1864, 0.6927, 0.8401], ["Ga", 0.0188, 0.1874, 0.6664], ["Ga", 0.3635, 0.3967, 0.8719], ["Ga", 0.9207, 0.21, 0.8267], ["Ga", 0.8303, 0.3199, 0.6679], ["O", 0.8135, 0.1404, 0.9673], ["O", 0.9944, 0.0181, 0.6428], ["O", 0.3363, 0.6628, 0.6412], ["O", 0.3541, 0.0302, 0.9055], ["O", 0.4708, 0.5813, 0.7434], ["O", 0.4354, 0.0164, 0.853], ["O", 0.0934, 0.4658, 0.748], ["O", 0.3134, 0.7526, 0.9002], ["Ga", 0.7057, 0.4603, 0.8736], ["O", 0.9962, 0.782, 0.6958], ["Ga", 0.705, 0.1956, 0.9418], ["O", 0.838, 0.8726, 0.8578], ["O", 0.3392, 0.5223, 0.6857], ["O", 0.8081, 0.3145, 0.7574], ["Y", 0.8507, 0.865, 0.6796], ["O", 0.6313, 0.7611, 0.7987], ["Ga", 0.5445, 0.9993, 0.7056], ["O", 0.8283, 0.6591, 0.6422], ["Y", 0.9728, 0.7724, 0.752], ["O", 0.6736, 0.3303, 0.9636], ["O", 0.659, 0.8211, 0.6435], ["Y", 0.9628, 0.2332, 0.7336], ["O", 0.1736, 0.3426, 0.641], ["Ga", 0.1984, 0.8616, 0.702], ["O", 0.7502, 0.5535, 0.7427], ["Ga", 0.777, 0.892, 0.7742], ["Ga", 0.6021, 0.1594, 0.8343], ["Ga", 0.7697, 0.0012, 0.8855], ["O", 0.7257, 0.0984, 0.8169], ["O", 0.3564, 0.5547, 0.8548], ["O", 0.5628, 0.199, 0.7977], ["O", 0.4041, 0.233, 0.746], ["Ga", 0.9921, 0.5578, 0.8405], ["O", 0.1513, 0.3165, 0.9628], ["O", 0.8495, 0.1879, 0.6417], ["Y", 0.2974, 0.64, 0.7308], ["Ga", 0.3515, 0.356, 0.6676], ["O", 0.8304, 0.67, 0.9641], ["O", 0.1029, 0.9201, 0.8533], ["O", 0.3148, 0.6269, 0.961], ["Ga", 0.4846, 0.1603, 0.6634], ["O", 0.6481, 0.0806, 0.9071], ["O", 0.7463, 0.6987, 0.9115], ["O", 0.8657, 0.6165, 0.8547], ["O", 0.5066, 0.0234, 0.6417], ["Ga", 0.2292, 0.1856, 0.7268], ["Y", 0.1103, 0.6612, 0.9297], ["Ga", 0.9873, 0.9591, 0.8285], ["Ga", 0.2854, 0.0505, 0.8683], ["O", 0.6469, 0.6455, 0.6876], ["O", 0.5056, 0.0309, 0.9623], ["O", 0.7895, 0.0597, 0.7623], ["O", 0.563, 0.4956, 0.8662], ["O", 0.5027, 0.4961, 0.6409], ["O", 0.9693, 0.401, 0.8158], ["Y", 0.5989, 0.7, 0.8462], ["Ga", 0.4985, 0.6969, 0.6687], ["O", 0.665, 0.3315, 0.6405], ["O", 0.533, 0.0589, 0.745], ["O", 0.037, 0.5008, 0.8788], ["O", 0.9, 0.0696, 0.6967], ["O", 0.6792, 0.829, 0.9632], ["Y", 0.6356, 0.3297, 0.7297], ["Ga", 0.3288, 0.4719, 0.9446], ["O", 0.0106, 0.3511, 0.6857], ["O", 0.195, 0.2246, 0.6896], ["O", 0.1614, 0.6628, 0.6896], ["O", 0.9297, 0.8782, 0.7913], ["Ga", 0.3404, 0.0292, 0.752], ["O", 0.1976, 0.844, 0.9633], ["Ga", 0.4691, 0.9387, 0.89], ["O", 0.2592, 0.0049, 0.7893], ["Ga", 0.9285, 0.7849, 0.8807], ["O", 0.9891, 0.0041, 0.9641], ["O", 0.3816, 0.0155, 0.6934], ["O", 0.3122, 0.223, 0.8536], ["Ga", 0.3352, 0.0207, 0.9455], ["O", 0.8884, 0.0099, 0.9156], ["O", 0.7335, 0.4268, 0.9115], ["Ga", 0.9957, 0.6526, 0.6665], ["Ga", 0.6699, 0.4991, 0.6651], ["O", 0.7322, 0.3117, 0.8591], ["O", 0.2916, 0.4075, 0.9077], ["O", 0.3242, 0.1638, 0.964], ["Ga", 0.8318, 0.8438, 0.9411], ["O", 0.5881, 0.8701, 0.8715], ["O", 0.8972, 0.1777, 0.8668], ["O", 0.1379, 0.8111, 0.6426], ["O", 0.9989, 0.514, 0.9643], ["Ga", 0.8751, 0.3173, 0.8867], ["Ga", 0.1747, 0.5186, 0.6663], ["Ga", 0.4581, 0.6059, 0.7836], ["O", 0.507, 0.8165, 0.7005], ["Ga", 0.6473, 0.6371, 0.729], ["O", 0.0349, 0.792, 0.9113], ["Ga", 0.6761, 0.1361, 0.7774], ["Ga", 0.6953, 0.5333, 0.9379], ["O", 0.1402, 0.2261, 0.7564], ["Y", 0.2796, 0.2315, 0.7967], ["O", 0.5071, 0.4952, 0.9612], ["O", 0.421, 0.4514, 0.8048], ["O", 0.0504, 0.1505, 0.8182], ["O", 0.3446, 0.1871, 0.6417], ["O", 0.2397, 0.8156, 0.7417]]}, "definitions": "The barrier for holes is the channel's valence edge less the insulator's, and that for electrons is the insulator's conduction edge less the channel's. By our own rule, the glass's valence edge passes over one filled level for every 20 anions, which in oxides usually puts it 0.2 to 0.7 eV under the highest, and with nitrogen can put it further. Its conduction edge passes over up to as many empty levels that are spread over fewer than ten atoms.", "run_times": ["r²SCAN and HSE06 on the channel's crystal (8 atoms): 8 s on 16 vCPUs (Intel Xeon).", "melt, quench and vibrations of the glass with PET-MAD, 6 runs (115 atoms): 2,628 to 3,649 s each on 4 vCPUs (AMD EPYC).", "r²SCAN relaxation of the glass in the DFT code, 6 runs (115 atoms): 201 to 495 s each on 16 vCPUs (AMD EPYC).", "levels of the glass in the DFT code, once with HSE06 and twice with dielectric-dependent PBE0, 6 runs (115 atoms): 337 to 720 s each on 16 vCPUs (AMD EPYC, Intel Xeon).", "melt and quench of the insulator on the channel with PET-MAD, 10 runs (290 atoms): 922 to 2,037 s each on 16 vCPUs (AMD EPYC, Intel Xeon).", "r²SCAN relaxation of the stack in the DFT code, 10 runs (386 atoms): 173 to 498 s each on 16 vCPUs (AMD EPYC, Intel Xeon)."]}